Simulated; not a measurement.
{"formula": "Y5TiP6", "space_group": "C2/m", "property": "optical response and colour of a metal", "method": {"name": "r²SCAN", "program": "dft", "known_error": "In our tests on 21 metals, its reflectance near 633 nm missed the measured one by 4 percentage points in the median, but by 19 to 28 in copper, TiN and AuAl₂, and in an earlier test by 38 in VN."}, "notes": ["The spectrum is that of independent particles, without local fields or spin–orbit coupling. The free electrons' damping isn't calculated, but taken as 0.1 eV. The transitions between bands are smeared by 0.1 eV, and their lifetimes, which would smooth peaks and dips, are left out.", "A reflectance is a flat surface's at normal incidence, and the colour is that of its mirror reflection in daylight. They and ε are means over polarisations. The film is free-standing and has that mean ε, and the sunlight is AM1.5G. The sphere is far smaller than the wavelength, and a value for a range is a mean over photon energy.", "The lowest plasmon is taken as the first energy at which ε₁ rises through zero with an ε₂ under 2, or under 5 if that zero is sharp. The strongest peak of energy loss can lie far higher. Over 8 eV ε₁ often grazes zero, so the plasmon can be many eV wide, and another zero could have counted. Its energy hasn't been tested against measurement."], "structure": {"cell": {"a": 6.814, "b": 11.795, "c": 6.812, "beta": 109.55}, "sites": [["Y", "2a", 0, 0, 0], ["Y", "4g", 0, 0.3301, 0], ["Y", "4h", 0, 0.1657, 0.5], ["Ti", "2d", 0, 0.5, 0.5], ["P", "4i", 0.2645, 0, 0.7408], ["P", "8j", 0.2376, 0.3416, 0.7385]], "relaxed_in": "r²SCAN", "starting_structure": "a guess, made by putting other elements into a known structure and scaling its cell"}, "values": {"unscreened_plasma_energy_of_free_electrons_eV": 2.94, "least_unscreened_plasma_energy_over_polarisations_eV": 2.78, "polarisation_of_plasmon_and_onset": "in the direction in which the crystal conducts best", "lowest_plasmon_eV": 16.84, "interband_onset_eV": null, "reflectance_percent": {"450 nm": 39, "550 nm": 39, "633 nm": 40, "650 nm": 40}, "permittivity_at_633_nm": {"ε1": 8.6, "ε2": 12}, "interband_ε2": {"0.5 eV": 7.5, "0.75 eV": 4.9, "1 eV": 6.1, "1.25 eV": 8.4, "1.5 eV": 10, "2 eV": 12, "3 eV": 11, "5 eV": 8.5}, "colour_CIELAB": {"L*": 69, "a*": 1, "b*": 1, "C*": 1}, "sunlight_absorbed_by_an_opaque_piece_percent": 61, "daylight_through_a_10_nm_film_percent": 35, "width_of_hyperbolic_range_eV": 0.0, "absorption_of_a_small_sphere_in_water_um2_per_um3": {"400 to 700 nm": 13, "700 to 1350 nm": 5.3}, "mean_interband_ε2_from_800_to_2500_nm": 7.1}, "ground_state": {"method": "r²SCAN", "program": "dft", "energy_above_hull_meV_per_atom": 73, "magnetic_order": "none"}, "notes_on_the_results": {"notes": ["The free electrons' plasma energy is 2.94 eV (3.1 at 41° from a, 2.9 at 21° from c and 2.8 along b). The plasmon is given for light polarised in the direction in which the crystal conducts best. That polarisation's ε₁ first rises through zero at 0.81 eV, but with an ε₂ of 6.1 that is too damped to count as a plasmon. The lowest zero that is sharp, or has little loss, is the plasmon at 16.84 eV.", "Up to 8 eV, the mean ε₂ of the transitions between bands has a local peak of 12 at 2.0 eV. For light polarised in the direction in which the crystal conducts best, the ε₂ of the transitions between bands is already over 1 at 0.3 eV, the lowest energy that is looked at, so no onset is given. A clear window, in which it stays under 1 just above the plasmon, is looked for only where the plasmon lies under 5 eV.", "Between 0.5 and 5 eV, a small sphere of it in water absorbs with its most prominent peak at 0.75 eV, where its cross-section for each volume is 11 μm² per μm³ and ε is −3.1 + 6.3i for the polarisation that absorbs most. By 5 eV that cross-section has risen further, to 44. The sphere's plasmon needs ε₁ near −3.5 and a small ε₂.", "From 6.49 eV to 6.57 eV, ε₁ is negative for one polarisation and positive for another, and that is the widest of several such stretches. But to count as hyperbolic it has to be larger in size than ε₂ in both, and no such range is 0.05 eV wide. Within that stretch it comes nearest at 6.53 eV, where ε is −0.27 + 8.2i nearly perpendicular to the bc plane and 0.21 + 7.8i at 9° from c."]}, "run_times": {"this_property": ["r²SCAN single point with independent-particle optics (12 atoms, 252 k-points, 126-point k-mesh for the optics, 154 bands, k·p interpolation between the k-points): 44 s on 16 vCPUs (AMD EPYC)."]}}